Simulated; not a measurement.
{"formula": "ScUF6", "space_group": "Fm-3m", "property": "magnetic ordering temperature, exchange couplings and magnons", "method": {"name": "r²SCAN+U (U = 1 eV on uranium) fit to collinear orders' energies, with a classical Monte Carlo", "program": "The DFT code and UppASD 6.0.2", "known_error": "Our tests had too few crystals with such spins to give its error."}, "notes": ["These values belong to the calculated collinear order, which may well not be the real one, and another order would have others.", "The couplings are from the energies of collinear orders, with the relaxed crystal held. 10 runs were made, in cells of up to 32 atoms. The k-meshes have 16 to 36 points.", "The remaining notes are on the crystal's structure and ground state.", "The ground state's moments on uranium are the spins alone, without the orbital moments that spin–orbit coupling brings. The real moments on uranium, and their order, may be quite different, or they may vanish.", "In our tests on UO₂, CeO₂ and CeF₃, the gap in r²SCAN+U was about 1 to 3 eV too narrow (against the measured gaps in Chen and Kaltsoyannis, J. Phys. Chem. C 126, 11426, 2022; Lukens et al., Chemical Science, 2023; and Itoh et al., Journal of Luminescence, 2009).", "With spin–orbit coupling a gap in r²SCAN+U is usually too narrow, so it needn't be nearer the real one than the gap without.", "r²SCAN+U can choose the wrong magnetic order, or give one to a crystal that really has none."], "caution": "Some of these results are doubtful; see the notes after them.", "values": {"curie_temperature_K": null}, "structure": {"cell": {"a": 8.7}, "sites": [["Sc", "4a", 0, 0, 0], ["U", "4b", 0.5, 0.5, 0.5], ["F", "24e", 0.2321, 0, 0]], "relaxed_in": "r²SCAN+U (U = 1 eV on uranium)", "starting_structure": "a calculated one from the Alexandria database"}, "ground_state": {"method": "r²SCAN+U", "program": "dft", "energy_above_hull_meV_per_atom": 91, "magnetic_order": "ferromagnetic", "kind_of_order_is_decided_in_this_method": false}, "notes_on_the_results": {"notes": ["Because of the f moments of U, none of the figures below is given as a value.", "They are fitted to E = −Σ J e·e over pairs of unit vectors, so a positive J favours parallel spins. There are 2 couplings, out to 8.7 Å, which take in those of longer bonds. The fit misses the energies by 0.00 meV per spin, where those energies span 0.02 meV per spin. The spins are U 3.0 μB, by the orders' net moments. Spin–orbit coupling is left out, and the functional describes the f moments of U badly, so what follows may be far from the truth.", "No coupling reaches 0.01 meV, so its spins are as good as free, and there are no values.", "The remaining notes are on the crystal's structure and ground state.", "The magnetic order is undecided, since the lowest states are too close to rank with confidence."]}, "run_times": {"this_property": ["r²SCAN+U single point, 6 runs (spin-polarised): from 34 s (16 atoms, 36 k-points) to 2.4 min (32 atoms, 16 k-points) on 4 vCPUs (Intel Xeon), summing to 7.6 min.", "r²SCAN+U single point, 4 runs (32 atoms, spin-polarised): from 40 s to 58 s (both of those: 18 k-points) on 16 vCPUs (Intel Xeon), summing to 3.1 min.", "Together these used 80 vCPU-minutes."]}}